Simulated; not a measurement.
{"formula": "Ir3PtGe4", "space_group": "Pm", "property": "plasma frequency and Fermi velocity", "method": {"name": "r²SCAN", "program": "The DFT code and BoltzTraP2 26.3.1", "known_error": "In our tests on 28 metals, its plasma frequencies missed the measured ones by 13% in the median and were mostly too high, most of all in the magnets Fe and FeSn, at 1.7 and 2.6 times the measured."}, "notes": ["BoltzTraP2 interpolated the bands from 444 irreducible k-points. The sums over the Fermi surface are at 300 K, without spin–orbit coupling. The plasma frequency is Drude's, unscreened. All electrons are taken to have one mean free path λ, which isn't calculated. Correlations that make electrons heavier are left out."], "values": {"plasma_frequency_eV": 3.94, "rms_fermi_velocity_1e5_m_per_s": 5.54, "resistivity_times_mean_free_path_1e-16_ohm_m2": 19.4, "lowest_plasma_frequency_eV": 2.27, "highest_plasma_frequency_eV": 5.55, "resistivity_times_mean_free_path_along_best_axis_1e-16_ohm_m2": 10.9, "resistivity_times_mean_free_path_along_worst_axis_1e-16_ohm_m2": 44.1}, "structure": {"cell": {"a": 5.572, "b": 3.597, "c": 6.293, "beta": 90.3}, "sites": [["Ir", "1a", 0, 0, 0], ["Ir", "1a", 0.5003, 0, 0.086], ["Ir", "1b", -0.0032, 0.5, 0.5906], ["Pt", "1b", 0.4982, 0.5, 0.4994], ["Ge", "1a", 0.3033, 0, 0.7192], ["Ge", "1a", 0.8184, 0, 0.3689], ["Ge", "1b", 0.1861, 0.5, 0.2139], ["Ge", "1b", 0.696, 0.5, 0.8794]], "relaxed_in": "r²SCAN", "starting_structure": "a calculated one from the Open Quantum Materials Database"}, "ground_state": {"method": "r²SCAN", "program": "dft", "energy_above_hull_meV_per_atom": 0, "magnetic_order": "none"}, "notes_on_the_results": {"notes": ["The plasma frequency is 5.55 eV along b, 3.24 along c and 2.27 along a, with a root mean square of 3.94. On their own k-mesh, these sums have 0.30 states per eV and atom at the Fermi level.", "The resistivity times λ is 10.9 × 10⁻¹⁶ Ω m² along b, 24.9 along c and 44.1 along a, with a harmonic mean of 19.4."]}, "run_times": {"this_property": ["r²SCAN single point with band energies, 3 runs (8 atoms, 336 k-points): from 16 s (bands at 155 k-points) to 22 s (bands at 444 k-points) on 16 vCPUs (AMD EPYC), summing to 55 s.", "BoltzTraP2, band interpolation and Boltzmann transport, 2 runs (8 atoms, 4 bands): 8 s (155 irreducible k-points) and 8 s (444 irreducible k-points) on 4 vCPUs (AMD EPYC).", "Together these used 16 vCPU-minutes."]}}